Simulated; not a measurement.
{"formula": "CsRb2UCl6", "space_group": "P2_1/c", "property": "magnetic ground state among collinear orders", "method": {"name": "r²SCAN+U (U = 1 eV on uranium)", "program": "dft", "known_error": "On oxides and halides of Ce and uranium we have tested it on only two measured magnets, which are too few to give its error."}, "notes": ["The moments are spins alone, and a site's is that within a sphere whose radius is about 0.4 of its atom's shortest bond.", "The values with spin–orbit coupling rest on a further run, with no atom moved and the spins started along c. All the others leave it out. A small change in an actinide's spin doesn't show that the coupling matters little.", "The moments on uranium are the spins alone, without the orbital moment, which opposes the spin and is usually as large or larger. The real moments on uranium, and their order, may be quite different, or they may vanish.", "This is the lowest state found from seven collinear starts.", "In our tests on UO₂, CeO₂ and CeF₃, the gap in r²SCAN+U was about 1 to 3 eV too narrow (against the measured gaps in Chen and Kaltsoyannis, J. Phys. Chem. C 126, 11426, 2022; Lukens et al., Chemical Science, 2023; and Itoh et al., Journal of Luminescence, 2009).", "With spin–orbit coupling a gap in r²SCAN+U is usually too narrow, so it needn't be nearer the real one than the gap without."], "caution": "Some of these results are doubtful; see the notes after them.", "structure": {"cell": {"a": 7.883, "b": 8.578, "c": 13.21, "beta": 122.69}, "sites": [["Cs", "2a", 0, 0, 0], ["Rb", "4e", 0.2059, 0.0668, 0.7316], ["U", "2d", 0.5, 0, 0.5], ["Cl", "4e", 0.1657, 0.1652, 0.4558], ["Cl", "4e", 0.2465, 0.7407, 0.4009], ["Cl", "4e", 0.4216, 0.0897, 0.2769]], "relaxed_in": "r²SCAN+U (U = 1 eV on uranium)", "starting_structure": "a calculated one from the Alexandria database"}, "values": {"magnetic_order": "ferromagnetic", "kind_of_order_is_decided_in_this_method": false, "net_moment_μB_per_formula_unit": 3.0, "magnetisation_T": 0.093, "site_moments_μB": {"U": 2.72}, "with_spin_orbit": {"sizes_of_spin_moments_μB": {"U": 2.61}, "net_spin_moment_μB_per_formula_unit": 2.9}, "without_it_on_the_same_k_points": {"sizes_of_spin_moments_μB": {"U": 2.72}, "net_spin_moment_μB_per_formula_unit": 3.0}}, "ground_state": {"method": "r²SCAN+U", "program": "dft", "energy_above_hull_meV_per_atom": 27}, "notes_on_the_results": {"notes": ["The magnetic order is undecided, since the lowest states are too close to rank with confidence. One of them has opposed spins and no net moment, and the values are for another. The spins lie 7.9 Å or more apart and hardly couple, so they would be paramagnetic at all but the lowest temperatures.", "The electrons with a U may settle in several states, and this is the lowest that a search found in this cell."]}}